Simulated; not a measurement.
{"formula": "Co4CuAl12", "space_group": "C2/m", "property": "electric field gradients and quadrupole couplings", "method": {"name": "r²SCAN", "program": "dft", "known_error": "In our tests on 74 crystals, 83 quadrupole couplings of various elements lay typically 10% from the measured ones, and within 25% four times in five, though small ones can be far off."}, "notes": ["The gradients are for atoms at rest. Vzz is the tensor's principal value of largest size. A coupling is the size of eQVzz/h, for the isotope's tabulated quadrupole moment Q (Stone, IAEA, INDC(NDS)-0833, 2021). A site's number counts its element's sites in the structure's order.", "The remaining notes are on the crystal's structure and ground state.", "r²SCAN puts the magnetic metals Cr, Fe and Co too low in energy beside many of their compounds, so one that has been made can seem unstable, most of all where that element is among its competing phases."], "caution": "Some of these results are doubtful; see the notes after them.", "structure": {"cell": {"a": 15.128, "b": 7.952, "c": 12.267, "beta": 108.17}, "sites": [["Co", "4i", 0.1004, 0, 0.5178], ["Co", "4i", 0.1028, 0, 0.8691], ["Co", "4i", 0.4078, 0, 0.5044], ["Co", "4i", 0.4132, 0, 0.1098], ["Co", "8j", 0.1823, 0.2818, 0.22], ["Cu", "2a", 0, 0, 0], ["Cu", "4i", 0.4114, 0, 0.7136], ["Al", "4h", 0, 0.2493, 0.5], ["Al", "4i", 0.02, 0, 0.6683], ["Al", "4i", 0.1619, 0, 0.2171], ["Al", "4i", 0.199, 0, 0.7304], ["Al", "4i", 0.2621, 0, 0.5425], ["Al", "4i", 0.2648, 0, 0.9639], ["Al", "4i", 0.4248, 0, 0.9124], ["Al", "4i", 0.4435, 0, 0.3248], ["Al", "8j", 0.0081, 0.2344, 0.173], ["Al", "8j", 0.129, 0.223, 0.3896], ["Al", "8j", 0.1306, 0.2085, 0.021], ["Al", "8j", 0.1796, 0.2841, 0.8376], ["Al", "8j", 0.1858, 0.2868, 0.6141]], "relaxed_in": "r²SCAN", "starting_structure": "a calculated one from the Materials Project"}, "values": {"sites": {"Co1": {"Vzz_1e21_V_per_m2": -0.93, "asymmetry": 0.73, "isotope": "59Co", "quadrupole_coupling_size_MHz": 9.45, "highest_NQR_line_MHz": 1.91}, "Co2": {"Vzz_1e21_V_per_m2": -1.39, "asymmetry": 0.86, "isotope": "59Co", "quadrupole_coupling_size_MHz": 14.1, "highest_NQR_line_MHz": 2.78}, "Co3": {"Vzz_1e21_V_per_m2": 0.47, "asymmetry": 0.53, "isotope": "59Co", "quadrupole_coupling_size_MHz": 4.74, "highest_NQR_line_MHz": 0.986}, "Co4": {"Vzz_1e21_V_per_m2": 1.9, "asymmetry": 0.43, "isotope": "59Co", "quadrupole_coupling_size_MHz": 19.3, "highest_NQR_line_MHz": 4.06}, "Co5": {"Vzz_1e21_V_per_m2": -1.51, "asymmetry": 0.28, "isotope": "59Co", "quadrupole_coupling_size_MHz": 15.4, "highest_NQR_line_MHz": 3.26}, "Cu1": {"Vzz_1e21_V_per_m2": -6.68, "asymmetry": 0.57, "Vzz_axis": "towards a neighbouring Co", "isotope": "63Cu", "quadrupole_coupling_size_MHz": 35.6, "highest_NQR_line_MHz": 18.7}, "Cu2": {"Vzz_1e21_V_per_m2": -3.44, "asymmetry": 0.2, "Vzz_axis": "at 27° to its shortest bond (to Al)", "isotope": "63Cu", "quadrupole_coupling_size_MHz": 18.3, "highest_NQR_line_MHz": 9.21}, "Al1": {"Vzz_1e21_V_per_m2": 4.07, "asymmetry": 0.72, "isotope": "27Al", "quadrupole_coupling_size_MHz": 14.4, "highest_NQR_line_MHz": 3.99}, "Al2": {"Vzz_1e21_V_per_m2": -3.46, "asymmetry": 0.68, "isotope": "27Al", "quadrupole_coupling_size_MHz": 12.3, "highest_NQR_line_MHz": 3.42}, "Al3": {"Vzz_1e21_V_per_m2": -6.62, "asymmetry": 0.09, "isotope": "27Al", "quadrupole_coupling_size_MHz": 23.5, "highest_NQR_line_MHz": 7.03}, "Al4": {"Vzz_1e21_V_per_m2": -0.62, "asymmetry": 0.2, "isotope": "27Al", "quadrupole_coupling_size_MHz": 2.18, "highest_NQR_line_MHz": 0.649}, "Al5": {"Vzz_1e21_V_per_m2": -4.57, "asymmetry": 0.29, "isotope": "27Al", "quadrupole_coupling_size_MHz": 16.2, "highest_NQR_line_MHz": 4.79}, "Al6": {"Vzz_1e21_V_per_m2": -4.72, "asymmetry": 0.27, "isotope": "27Al", "quadrupole_coupling_size_MHz": 16.7, "highest_NQR_line_MHz": 4.95}, "Al7": {"Vzz_1e21_V_per_m2": -1.65, "asymmetry": 0.69, "isotope": "27Al", "quadrupole_coupling_size_MHz": 5.84, "highest_NQR_line_MHz": 1.63}, "Al8": {"Vzz_1e21_V_per_m2": 3.26, "asymmetry": 0.81, "isotope": "27Al", "quadrupole_coupling_size_MHz": 11.5, "highest_NQR_line_MHz": 3.15}, "Al9": {"Vzz_1e21_V_per_m2": 2.93, "asymmetry": 0.63, "isotope": "27Al", "quadrupole_coupling_size_MHz": 10.4, "highest_NQR_line_MHz": 2.92}, "Al10": {"Vzz_1e21_V_per_m2": -2.4, "asymmetry": 0.36, "isotope": "27Al", "quadrupole_coupling_size_MHz": 8.5, "highest_NQR_line_MHz": 2.49}, "Al11": {"Vzz_1e21_V_per_m2": -3.43, "asymmetry": 0.26, "isotope": "27Al", "quadrupole_coupling_size_MHz": 12.2, "highest_NQR_line_MHz": 3.6}, "Al12": {"Vzz_1e21_V_per_m2": -3.0, "asymmetry": 0.66, "isotope": "27Al", "quadrupole_coupling_size_MHz": 10.6, "highest_NQR_line_MHz": 2.97}, "Al13": {"Vzz_1e21_V_per_m2": -3.44, "asymmetry": 0.24, "isotope": "27Al", "quadrupole_coupling_size_MHz": 12.2, "highest_NQR_line_MHz": 3.62}}}, "ground_state": {"method": "r²SCAN", "program": "dft", "energy_above_hull_meV_per_atom": 2, "magnetic_order": "none"}, "notes_on_the_results": {"notes": ["By Löwdin's projections, Cu1's d orbitals hold 9.70 electrons, and dxy + dx²−y² − (dxz + dyz)/2 − dz² is +0.01, with z along the axis of Vzz; Cu2's d orbitals hold 9.70 electrons, and dxy + dx²−y² − (dxz + dyz)/2 − dz² is −0.01, with z along the axis of Vzz. These counts move charge from anions to cations, so they compare only between sites with like neighbours, and to about 0.03 electron. A positive imbalance makes Vzz more positive, but uneven p orbitals, which aren't counted, often outweigh it.", "At Co1, Co2, Co3, Co4, Co5, Al1, Al2, Al3, Al4, Al5, Al6, Al7, Al8, Al9, Al10, Al11, Al12 and Al13, a coarser mesh of k-points may change the gradient by up to a quarter, or by 0.04 × 10²¹ V/m² where it is small.", "Where the asymmetry is near 1, Vzz's sign and axis say little."]}, "run_times": {"this_property": ["r²SCAN single point with electric field gradients, 2 runs (51 atoms): 79 s (72 k-points) and 2.4 min (192 k-points) on 16 vCPUs (Intel Xeon).", "r²SCAN single point (51 atoms, 144 k-points): 3.4 min on 16 vCPUs (Intel Xeon).", "Together these used 1.9 vCPU-hours."]}}